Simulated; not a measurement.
{"formula": "CoGa2S4", "space_group": "I-4", "property": "dielectric response", "method": {"name": "r²SCAN finite displacements for the vibrations and the Born charges, by forces and Berry phases, and PBEsol+U (U = 3.32 eV on Co) perturbation theory for the electronic permittivity, at 0 K, in its magnetic order and averaged over that order's domains", "program": "dft", "known_error": "In our tests on magnetic insulators, nearly all with a U, PBEsol's electronic permittivity on its own structures was typically 17% above the measured one (17 crystals, whose mean errors ran from 5 to 40%), and in CrN, where it stood in as it does here, both permittivities were about 35% above those of one measured film."}, "notes": ["The indices and the reflectance, at normal incidence, hold well below the gap and above the vibrations, and the polarisability is by Clausius and Mossotti's relation. A single permittivity is a mean over directions, and the single index and the reflectance follow from the mean electronic permittivity. The principal indices are listed lowest first, and the birefringence is their spread.", "Tensors have x along a and y in the plane of a and b, and a Born tensor is that of the atom at its site's listed position, with a row for each direction of the field. An element's sites are numbered in the structure's order.", "The listed frequencies are harmonic, at Γ and transverse, with each degenerate set given once. Stability away from Γ wasn't calculated.", "The static permittivity is for a cell that keeps its shape, so it leaves out any part from a piezoelectric strain.", "The remaining notes are on the crystal's structure and ground state.", "r²SCAN can choose the wrong magnetic order, or give one to a crystal that really has none."], "caution": "Some of these results are doubtful; see the notes after them.", "values": {"static_permittivity": 9.46, "electronic_permittivity": 6.96, "ionic_permittivity": 2.5, "refractive_index": 2.64, "principal_refractive_indices": [2.592, 2.66, 2.66], "birefringence": 0.068, "reflectance_below_the_gap": 0.203, "electronic_polarisability_Å3_per_formula_unit": 23.0, "static_permittivity_tensor": [[9.38, 0, 0], [0, 9.38, 0], [0, 0, 9.62]], "electronic_permittivity_tensor": [[7.07, 0, 0], [0, 7.07, 0], [0, 0, 6.72]], "born_charges_e": [{"site": "Co", "mean": 1.45, "tensor": [[1.66, 0.32, 0], [-0.32, 1.66, 0], [0, 0, 1.03]]}, {"site": "Ga1", "mean": 2.65, "tensor": [[2.88, -0.4, 0], [0.4, 2.88, 0], [0, 0, 2.19]]}, {"site": "Ga2", "mean": 2.67, "tensor": [[2.35, -0.07, 0], [0.07, 2.35, 0], [0, 0, 3.31]]}, {"site": "S", "mean": -1.69, "tensor": [[-1.69, -0.37, 0.45], [-0.44, -1.75, -0.54], [0.24, -0.45, -1.63]]}], "infrared_active_frequencies_cm-1": [122, 128, 142, 172, 273, 295, 329, 351, 354, 359], "permittivity_that_each_adds": [0.05, 0.17, 0.09, 0.31, 0.05, 0.08, 1.29, 0.38, 0.05, 0.03], "other_optical_frequencies_cm-1": [227, 309, 354], "highest_polar_longitudinal_frequency_cm-1": 385}, "structure": {"cell": {"a": 5.275, "c": 10.401}, "sites": [["Co", "2a", 0, 0, 0], ["Ga", "2b", 0, 0, 0.5], ["Ga", "2c", 0, 0.5, 0.25], ["S", "8g", 0.2452, 0.2546, 0.872]], "relaxed_in": "r²SCAN", "starting_structure": "a calculated one from the Materials Project"}, "ground_state": {"method": "r²SCAN", "program": "dft", "energy_above_hull_meV_per_atom": 0, "magnetic_order": "antiferromagnetic"}, "notes_on_the_results": {"notes": ["Perturbation theory here doesn't take r²SCAN with spin, so the electronic permittivity is PBEsol+U's, on the same structure. HSE06 gave no electronic permittivity. The response to a field didn't converge with the k-points of our usual mesh, and no finer one was run. So PBEsol stood in for HSE06, with a U of 3.32 eV on Co. In our tests PBEsol+U's value was 8 to 34% above HSE06's in seven magnets, and 81% in one with a narrow gap, so it doesn't compare well with another crystal's in HSE06.", "Of the 2.50 that the ions add to the mean permittivity, 1.29 comes from the vibration at 329 cm⁻¹ (kinetic energy 66% S and 28% Ga), 0.38 from that at 351 cm⁻¹ (79% S and 16% Ga) and 0.31 from that at 172 cm⁻¹ (64% Ga and 36% S). The lowest vibration that adds 0.1 or more is at 128 cm⁻¹ (43% Co, 39% Ga and 18% S), and adds 0.17. The polar vibrations' mean frequency, weighted by what each adds and taken over inverse squares, is 240 cm⁻¹. That leaves out those under 128 cm⁻¹, which together add only 0.05.", "The lowest optical vibration's kinetic energy is 51% Ga, 33% S and 16% Co, and the highest one's 84% S and 12% Ga.", "For comparison, the crystal was relaxed again and calculated wholly in PBEsol, with a U of 3.32 eV on Co. Its volume there is 2.1% smaller. That gives a mean electronic permittivity of 7.12 and a static one of 9.63, with the lowest vibration at 115 cm⁻¹. That relaxation, and any run in PBEsol with phonons or Berry phases, count in this record's times, but not in its values.", "A separate calculation in HSE06, on the structure that is given, and free to go on to a finer k-mesh, gave a mean electronic permittivity of 5.57.", "The remaining notes are on the crystal's structure and ground state.", "Without a U, the gap in r²SCAN of a compound with moments on an open d shell can be several times too narrow."]}, "run_times": {"this_property": ["r²SCAN finite-difference Γ-point phonons with their ground state (14 atoms, 60 k-points, spin-polarised): 18 min on 16 vCPUs (AMD EPYC).", "r²SCAN single point with Berry-phase polarisation, 43 runs (14 atoms, 90 k-points, spin-polarised): 74 s to 2.0 min each on 16 vCPUs (AMD EPYC), summing to 70 min.", "HSE06 single point (14 atoms, 18 k-points, spin-polarised): 30 s on 16 vCPUs (AMD EPYC).", "HSE06 DFPT permittivity and Born charges with their ground state (14 atoms, 18 k-points, spin-polarised): 22 min on 32 vCPUs (AMD EPYC).", "PBEsol+U single point, 6 runs (14 atoms, spin-polarised): from 12 s (24 k-points, light settings) to 17 s (40 k-points) on 4 vCPUs (AMD EPYC), summing to 83 s.", "PBEsol+U single point, 2 runs (14 atoms, 140 k-points, spin-polarised): 13 to 18 s each on 16 vCPUs (AMD EPYC).", "PBEsol+U search for the lowest filling of the orbitals, 3 runs (14 atoms, 12 k-points, spin-polarised, light settings): 11 to 14 s each on 4 vCPUs (AMD EPYC), summing to 37 s.", "PBEsol+U single point with band energies, 6 runs (14 atoms, 140 k-points, spin-polarised): from 17 s (bands at 15 k-points) to 38 s (bands at 142 k-points) on 16 vCPUs (AMD EPYC), summing to 2.6 min.", "PBEsol+U DFPT permittivity and Born charges with their ground state (14 atoms, 18 k-points, spin-polarised): 65 s on 16 vCPUs (AMD EPYC).", "PBEsol+U DFPT permittivity and Born charges with their ground state (14 atoms, 60 k-points, 672-point k-mesh for the field's response in a reduced basis, spin-polarised): 7.2 min on 32 vCPUs (Intel Xeon).", "PBEsol+U relaxation (14 atoms, 40 k-points, spin-polarised, 5 steps): 9 s on 16 vCPUs (AMD EPYC).", "PBEsol+U DFPT Γ-point phonons, permittivity and Born charges with their ground state (14 atoms, 60 k-points, spin-polarised): 29 min on 16 vCPUs (AMD EPYC).", "Together these used 48 vCPU-hours."]}}